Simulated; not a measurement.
{"formula": "NiPo", "space_group": "P6_3/mmc", "property": "phonon-limited electrical resistivity", "method": {"name": "Harmonic phonons and their coupling to the electrons by linear response in r²SCAN, without spin–orbit coupling, and then the Boltzmann equation, whose result our own script scales to the converged plasma energy", "program": "dft", "known_error": "In our tests it gave 0.35 to 1.6 times the measured resistivities of 37 compounds, and typically 0.85 times."}, "notes": ["The mesh of phonons stands for a supercell 13 Å wide. The electrons' smearing of 0.4 eV, with which the phonons were calculated, can hide a weak charge-density wave. For the sums over the Fermi surface, the phonons and their coupling were interpolated onto a much denser mesh.", "The resistivity that is given without an axis is the inverse of the conductivity's mean over directions, the mean free path is a mean too, and the plasma energy a root mean square.", "Spin fluctuations are left out, and if they are strong here they would add to the resistivity. Spin–orbit coupling is left out, which may matter with Po.", "In our tests on 20 superconductors, λ in r²SCAN was typically 1.5 times the value inferred from experiment.", "The remaining notes are on the crystal's structure and ground state.", "Nearly all the compounds of Po from which the hull is built are copies of like elements' compounds, so a missing competing phase is likelier than usual."], "caution": "Some of these results are doubtful; see the notes after them.", "values": {"resistivity_300K_microohm_cm": 14, "resistivity_by_axis_300K_microohm_cm": {"a": 15, "c": 13}, "resistivity_rise_300K_percent_per_K": 0.35, "resistivity_77K_microohm_cm": 2.7, "resistivity_of_8nm_wire_along_best_of_three_axes_300K_microohm_cm": 24, "current_weighted_mean_free_path_300K_nm": 7.2, "drude_lifetime_300K_fs": 8.9, "electronic_thermal_conductivity_by_wiedemann_franz_300K_W_per_m_K": 53, "plasma_energy_eV": 6.3, "plasma_energy_by_axis_eV": {"a": 6.1, "c": 6.7}, "root_mean_square_fermi_speed_1e6_m_per_s": 0.69, "states_of_both_spins_at_fermi_level_per_eV_per_atom": 0.65, "electron_phonon_coupling_lambda": 0.44, "transport_electron_phonon_coupling": 0.46, "phonon_energy_below_which_half_of_the_transport_coupling_lies_meV": 12, "phonon_energy_below_which_half_of_the_resistivity_at_77K_lies_meV": 11}, "structure": {"cell": {"a": 4.171, "c": 5.358}, "sites": [["Ni", "2a", 0, 0, 0], ["Po", "2c", "1/3", "2/3", 0.25]], "relaxed_in": "r²SCAN", "starting_structure": "a calculated one from the Materials Cloud three-dimensional crystals database, as copied in the data set Massive Atomic Diversity"}, "ground_state": {"method": "r²SCAN", "program": "dft", "energy_above_hull_meV_per_atom": 102, "magnetic_order": "none"}, "notes_on_the_results": {"notes": ["A separate calculation in PBEsol, with spin–orbit coupling, gave 22 μΩ cm at 300 K, so either value may be well off.", "In μΩ cm, the resistivity is 1207 times the transport coupling, λ_tr, over the square of the plasma energy in eV, times 0.98 for how fully 300 K excites the phonons, and times 1.01 for the rest: the current favours the states that scatter least, and the bands change within kT of the Fermi level. The rise with temperature and the value at 77 K are by Ziman's formula, which at 77 K lay 10 to 80% above the full Boltzmann equation in our tests.", "The wire is a square one along c, the best of three directions at right angles, whose walls scatter every electron diffusely. Wires in other directions may differ: in our two tests on cubic metals, they gave up to 7% more in NiAl, and about twice as much in ReO₃.", "The mean free path isn't scaled to the converged plasma energy, and its convergence with the mesh for the Fermi surface wasn't checked. With an eighth of the points on the mesh for the Fermi surface, the resistivity comes out within 1%, and the wire's differs by under 1%. The full mesh's density of states is within 3% of the converged one. The phonons' own mesh wasn't refined. The phonons were calculated directly at none of the wavevectors that would double the primitive cell, so an instability there could be missed.", "The remaining notes are on the crystal's structure and ground state.", "Another structure of this formula, one built by analogy with a form of NiTe, in space group R-3m, lies 10 meV per atom below the crystal."]}, "run_times": {"this_property": ["r²SCAN single point (4 atoms, 180 k-points): 5 s on 4 vCPUs (Intel Xeon).", "r²SCAN relaxation (4 atoms, 567 k-points, 4 steps): 28 s on 4 vCPUs (Intel Xeon).", "r²SCAN relaxation (4 atoms, 3,328 k-points, 5 steps): 25 s on 16 vCPUs (Intel Xeon).", "r²SCAN DFPT electron–phonon coupling with its ground state, Boltzmann resistivity and Eliashberg equations (4 atoms, 9×9×9 k-mesh, 3×3×3 q-mesh, 20×20×20 fine k- and q-mesh): 6.6 min on 60 vCPUs (Intel Xeon).", "Together these used 6.7 vCPU-hours."]}}